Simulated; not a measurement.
{"material": "amorphous SiO₂/largely crystalline HfO₂ with an oxide layer of Ta, at 3.6×10¹⁴ cations/cm²", "family": "thinner and thicker dipole layers between amorphous silica and largely crystalline hafnia", "design": {"dopant": "Ta", "codopant": null, "share": 50, "cations": 4}, "added_cations_1e14_per_cm2": {"Ta": 3.63}, "method": "Learned potentials made this structure. NEP89 quenched the two films, and PET-MAD relaxed them, and then, with every mass set to 25 u, melted the middle of the stack at 5000 K, held it at 3200 K for 4.5 ps, cooled it to 1400 K in 9 ps and then to 100 K, and relaxed it. r²SCAN at 500 eV (PAW, Γ point, dipole correction) then relaxed it for up to 12 steps, towards 0.12 eV/Å. Atoms tagged 0 stayed where the potentials put them, and those tagged 2 moved as one body. The undoped stacks' and crystalline oxides' values were calculated beforehand in the DFT code, with the same PAW files. A threshold shift is the vacuum step of a blank, which is the same stack with a layer of HfO₂, less this stack's. The blank's layer has as many cations as this one. What HSE06 adds to the blank is taken from a blank with eight. No cell was tested for whether bonds still join the silica to the hafnia.", "check_against_measurements": "At this dose the method failed its check. With La, Al and Y, mean shifts from the blank were 0.165 V off, where predicting no shift gives 0.166, though the three came out in the measured order. From the stack with no layer, which wasn't the check's zero, they were 0.05 V off. The measured values were interpolated or scaled from other doses, and the other elements and quantities are unchecked at this one. Measured with Ta alone, in other stacks: about +0.1 V from a cap of unknown dose (Sato et al., VLSI Symposium 2008).", "limits": "There is no silicon channel, gate metal or fixed charge, and the layer was put at the interface by hand. The potentials have no explicit long-range electrostatics. PET-MAD's energies favour large dipoles more than r²SCAN's do, so it probably exaggerates differences between layers. The slab's free faces can set its gap. The melt's height is fixed by an assumed volume for each oxide, which the added thickness mostly repeats.", "note": "This is one small glass. Its step scatters from glass to glass by 0.6 to 1.2 V, depending on the layer, so only the mean of many is a prediction. A state's shares are as the DFT code divides it among the atoms, and another division would give other shares.", "zero_of_the_shifts": "The blank only adds HfO₂ to HfO₂, which should shift nothing, yet its vacuum step lies 0.21 ± 0.05 V from that of the stack with no layer, for an unknown cause. So the zero of these shifts is unsure by about that much, and those from the blank were mostly more negative than the measured ones.", "threshold_shift_of_all_cells_V": {"mean": -0.264, "standard_error": 0.068, "cells": 128, "mean_from_the_stack_with_no_layer": -0.051}, "r2SCAN": {"vacuum_step_hafnia_less_silica_eV": -2.281, "slab_gap_eV": 3.947, "highest_filled_state_shares": {"Si": 0.01, "O": 0.94, "Hf": 0.05, "Ta": 0.0}, "lowest_empty_state_shares": {"Si": 0.0, "O": 0.36, "Hf": 0.27, "Ta": 0.37}, "threshold_shift_V": -0.126, "largest_force_left_eV_per_angstrom": 0.113, "dopants": {"Ta": {"effective_coordination_number": 4.78, "oxygen_bond_angstrom": 1.921, "share_of_its_oxygens_on_Si": 0.39, "share_of_its_oxygens_on_Hf": 0.61}}, "Si_O_Si_bridges": 42, "oxygens_on_one_Si": 12, "O_O_bonds": 0}, "structure_from_the_learned_potentials": {"cell_angstrom": [10.5, 10.5, 28.0], "elements": "Si O O O O O Si O O O O O Si Si O Si O O O Si O O O Si O Si Si Si O O Si Si O Si Si Si O O O Si Si O Si O O Si O O O O O Si O Si O O O O Si O Si O Si O O O O O O O O O O O O O O O Hf Hf O O O O O Hf Hf Hf Hf O O O O O O O Hf O Hf Hf O Hf O Hf Hf O O O O O Hf O O O O O O Hf O O O Hf O O Hf Hf O Hf O O Hf O Hf Hf O Hf O O O O O O Hf Hf O O Ta O Ta O O Ta O O O O O Ta", "tags": "11011111001111111000010010000111011000100000100000101010101000101110011111122212122121211121221121222221222111211212211212111112221221221112221111111111111111", "positions_angstrom": [[0.841, 1.847, 11.195], [1.722, 5.146, 15.779], [5.498, 1.942, 7.681], [9.159, 9.461, 12.865], [10.183, 1.862, 10.096], [3.409, 7.918, 9.687], [2.413, 6.721, 9.322], [2.967, 2.007, 15.053], [8.62, 5.064, 6.582], [3.021, 6.167, 7.888], [3.537, 1.544, 12.418], [7.747, 5.668, 11.236], [4.726, 8.437, 10.418], [7.744, 5.544, 12.833], [4.357, 7.237, 14.368], [4.133, 7.773, 15.876], [4.951, 7.39, 11.638], [2.45, 4.68, 5.679], [6.457, 4.384, 7.91], [3.416, 8.642, 6.142], [3.221, 0.674, 7.321], [8.493, 6.105, 8.902], [1.993, 8.897, 6.938], [6.089, 3.212, 6.859], [8.917, 1.962, 15.061], [8.752, 9.887, 7.204], [2.376, 6.126, 6.373], [6.188, 8.374, 7.693], [5.011, 3.895, 5.856], [3.955, 1.628, 9.794], [5.446, 7.297, 13.17], [3.443, 0.733, 11.042], [9.232, 0.253, 5.904], [9.063, 6.116, 10.395], [1.11, 4.829, 11.411], [0.744, 7.982, 7.465], [3.233, 3.182, 7.674], [9.786, 8.64, 7.376], [0.997, 7.458, 8.978], [7.53, 5.58, 7.697], [8.826, 3.444, 6.483], [0.48, 1.343, 7.522], [0.002, 1.269, 5.962], [3.533, 9.895, 5.112], [2.228, 5.701, 10.56], [3.462, 3.5, 6.075], [7.404, 2.807, 6.011], [4.726, 8.61, 7.076], [8.807, 0.345, 8.523], [3.287, 2.171, 5.168], [9.587, 7.53, 11.074], [3.953, 1.818, 8.223], [0.079, 1.591, 12.612], [2.821, 0.724, 5.715], [6.155, 5.585, 18.262], [9.991, 2.781, 5.555], [1.025, 5.616, 18.526], [9.069, 2.975, 8.025], [9.688, 7.936, 12.662], [6.768, 6.92, 7.275], [9.789, 1.638, 8.582], [0.836, 6.633, 6.535], [4.056, 1.65, 13.937], [7.237, 9.408, 7.03], [4.337, 9.891, 11.052], [1.83, 0.597, 10.85], [1.577, 3.271, 11.218], [3.229, 7.18, 5.461], [1.272, 0.677, 5.201], [10.232, 5.018, 10.553], [2.934, 8.824, 15.771], [5.955, 8.515, 9.33], [3.619, 6.642, 16.993], [8.04, 4.006, 13.218], [9.273, 3.455, 17.236], [10.177, 5.37, 22.839], [2.12, 5.376, 22.878], [7.688, 3.628, 21.07], [2.962, 1.809, 17.042], [0.972, 0.12, 22.459], [7.641, 9.412, 15.567], [10.215, 3.62, 20.881], [2.121, 8.869, 22.878], [7.497, 0.924, 13.281], [4.922, 5.382, 22.82], [10.435, 0.016, 18.826], [3.553, 8.874, 21.343], [0.218, 6.071, 14.696], [10.39, 3.716, 18.809], [3.753, 8.847, 19.226], [4.923, 1.881, 22.822], [0.946, 8.787, 18.406], [10.214, 7.122, 20.882], [4.963, 7.126, 20.861], [4.071, 1.897, 19.148], [9.168, 5.442, 15.665], [8.805, 5.378, 21.366], [6.291, 8.643, 19.049], [8.805, 1.878, 21.366], [0.973, 7.122, 22.46], [7.69, 7.13, 21.07], [6.213, 0.13, 22.453], [4.922, 8.879, 22.817], [1.161, 9.245, 16.329], [0.974, 3.621, 22.46], [2.434, 0.122, 21.06], [4.962, 3.625, 20.865], [1.369, 0.602, 17.467], [6.882, 0.396, 18.165], [0.298, 7.453, 16.403], [6.215, 3.629, 22.453], [9.437, 1.852, 19.196], [0.319, 10.373, 14.898], [7.362, 5.379, 22.883], [6.933, 3.089, 18.209], [2.437, 3.625, 21.063], [10.178, 8.878, 22.838], [7.623, 9.013, 17.573], [6.331, 8.639, 13.337], [2.124, 1.871, 22.878], [6.612, 1.367, 15.706], [6.215, 7.129, 22.45], [3.736, 5.369, 19.211], [1.678, 3.259, 17.999], [10.161, 7.184, 18.494], [7.951, 5.077, 17.205], [8.367, 7.133, 17.501], [3.554, 1.874, 21.346], [7.365, 1.881, 22.888], [7.686, 0.131, 21.072], [5.2, 3.768, 18.764], [7.362, 8.881, 22.884], [3.553, 5.377, 21.346], [5.019, 10.431, 18.775], [2.434, 7.125, 21.059], [8.804, 8.88, 21.364], [9.054, 8.912, 19.239], [0.862, 5.141, 12.961], [5.459, 8.202, 16.726], [4.961, 0.128, 20.865], [10.182, 1.871, 22.834], [10.213, 0.118, 20.879], [4.932, 7.2, 18.678], [8.071, 1.737, 17.16], [9.065, 5.302, 19.145], [4.204, 0.348, 17.071], [6.513, 10.225, 14.352], [0.501, 7.78, 13.577], [9.572, 0.619, 13.809], [4.682, 0.17, 14.258], [8.825, 6.668, 13.375], [2.513, 5.024, 17.414], [6.88, 4.068, 15.763], [9.234, 10.469, 17.244], [5.285, 2.736, 13.815], [3.988, 3.724, 17.123], [6.289, 5.942, 13.39], [7.065, 2.856, 14.425]]}, "structure_after_r2SCAN": {"cell_angstrom": [10.5, 10.5, 28.0], "elements": "Si O O O O O Si O O O O O Si Si O Si O O O Si O O O Si O Si Si Si O O Si Si O Si Si Si O O O Si Si O Si O O Si O O O O O Si O Si O O O O Si O Si O Si O O O O O O O O O O O O O O O Hf Hf O O O O O Hf Hf Hf Hf O O O O O O O Hf O Hf Hf O Hf O Hf Hf O O O O O Hf O O O O O O Hf O O O Hf O O Hf Hf O Hf O O Hf O Hf Hf O Hf O O O O O O Hf Hf O O Ta O Ta O O Ta O O O O O Ta", "tags": "11011111001111111000010010000111011000100000100000101010101000101110011111122212122121211121221121222221222111211212211212111112221221221112221111111111111111", "positions_angstrom": [[0.943, 1.761, 11.141], [2.109, 4.955, 15.719], [5.498, 1.942, 7.681], [9.391, 9.3, 12.887], [10.243, 1.791, 10.091], [3.477, 7.873, 9.752], [2.452, 6.726, 9.32], [3.291, 1.831, 15.087], [8.62, 5.064, 6.582], [3.021, 6.167, 7.888], [3.697, 1.485, 12.427], [7.909, 5.521, 11.247], [4.813, 8.395, 10.441], [7.94, 5.402, 12.839], [4.555, 7.079, 14.352], [4.446, 7.609, 15.873], [5.135, 7.366, 11.655], [2.45, 4.68, 5.679], [6.457, 4.384, 7.91], [3.416, 8.642, 6.142], [3.221, 0.674, 7.321], [8.512, 6.084, 8.905], [1.993, 8.897, 6.938], [6.089, 3.212, 6.859], [9.201, 1.796, 15.06], [8.752, 9.887, 7.204], [2.376, 6.126, 6.373], [6.188, 8.374, 7.693], [5.011, 3.895, 5.856], [4.006, 1.601, 9.791], [5.658, 7.174, 13.167], [3.55, 0.686, 11.042], [9.232, 0.253, 5.904], [9.171, 6.011, 10.36], [1.222, 4.716, 11.307], [0.744, 7.982, 7.465], [3.233, 3.182, 7.674], [9.786, 8.64, 7.376], [1.04, 7.475, 8.983], [7.53, 5.58, 7.697], [8.826, 3.444, 6.483], [0.48, 1.343, 7.522], [0.002, 1.269, 5.962], [3.533, 9.895, 5.112], [2.307, 5.659, 10.522], [3.462, 3.5, 6.075], [7.404, 2.807, 6.011], [4.726, 8.61, 7.076], [8.807, 0.345, 8.523], [3.287, 2.171, 5.168], [9.737, 7.384, 11.089], [3.953, 1.818, 8.223], [0.237, 1.516, 12.589], [2.821, 0.724, 5.715], [6.578, 5.363, 18.253], [9.991, 2.781, 5.555], [1.451, 5.386, 18.465], [9.069, 2.975, 8.025], [9.885, 7.762, 12.675], [6.768, 6.92, 7.275], [9.789, 1.638, 8.582], [0.836, 6.633, 6.535], [4.325, 1.509, 13.905], [7.237, 9.408, 7.03], [4.451, 9.854, 11.06], [1.94, 0.509, 10.856], [1.705, 3.17, 11.1], [3.229, 7.18, 5.461], [1.272, 0.677, 5.201], [10.344, 4.905, 10.45], [3.264, 8.684, 15.811], [6.005, 8.493, 9.327], [3.98, 6.453, 16.984], [8.272, 3.869, 13.221], [9.689, 3.218, 17.217], [10.68, 5.134, 22.818], [2.622, 5.14, 22.857], [8.19, 3.392, 21.049], [3.391, 1.576, 17.049], [1.474, -0.116, 22.438], [8.024, 9.316, 15.568], [10.717, 3.384, 20.861], [2.624, 8.634, 22.858], [7.762, 0.764, 13.297], [5.424, 5.146, 22.799], [10.88, -0.21, 18.81], [4.055, 8.639, 21.323], [0.559, 5.869, 14.653], [10.817, 3.483, 18.779], [4.209, 8.622, 19.214], [5.426, 1.645, 22.801], [1.369, 8.562, 18.352], [10.716, 6.886, 20.861], [5.465, 6.891, 20.841], [4.513, 1.668, 19.131], [9.55, 5.201, 15.636], [9.308, 5.142, 21.345], [6.729, 8.395, 18.975], [9.307, 1.642, 21.345], [1.475, 6.887, 22.44], [8.193, 6.894, 21.05], [6.715, -0.106, 22.433], [5.424, 8.643, 22.797], [1.46, 9.082, 16.262], [1.476, 3.386, 22.44], [2.936, -0.114, 21.04], [5.464, 3.389, 20.845], [1.803, 0.374, 17.453], [7.345, 0.154, 18.155], [0.669, 7.257, 16.36], [6.717, 3.393, 22.432], [9.881, 1.617, 19.183], [0.676, 10.24, 14.809], [7.864, 5.144, 22.862], [7.358, 2.867, 18.174], [2.939, 3.389, 21.043], [10.68, 8.642, 22.817], [8.083, 8.781, 17.542], [6.597, 8.462, 13.44], [2.626, 1.635, 22.857], [6.909, 1.218, 15.732], [6.717, 6.894, 22.43], [4.17, 5.136, 19.181], [2.1, 3.041, 17.96], [10.612, 6.958, 18.444], [8.362, 4.843, 17.191], [8.793, 6.895, 17.491], [4.056, 1.638, 21.326], [7.867, 1.645, 22.867], [8.189, -0.105, 21.051], [5.624, 3.55, 18.731], [7.864, 8.645, 22.863], [4.055, 5.141, 21.325], [5.474, 10.196, 18.746], [2.936, 6.889, 21.038], [9.307, 8.644, 21.344], [9.506, 8.692, 19.216], [1.006, 4.972, 12.874], [5.815, 8.004, 16.662], [5.463, -0.108, 20.844], [10.684, 1.636, 22.814], [10.715, -0.118, 20.858], [5.349, 6.964, 18.636], [8.483, 1.5, 17.123], [9.52, 5.069, 19.132], [4.665, 0.138, 17.047], [6.797, 10.087, 14.394], [0.729, 7.6, 13.549], [9.843, 0.452, 13.794], [4.968, 0.035, 14.18], [9.009, 6.524, 13.402], [2.923, 4.794, 17.341], [7.186, 3.936, 15.77], [9.706, 10.234, 17.2], [5.565, 2.588, 13.816], [4.411, 3.504, 17.091], [6.47, 5.794, 13.362], [7.338, 2.711, 14.439]]}, "run_times": ["melt and quench of 2 cells with the learned potential PET-MAD, 64 runs (158 atoms): 1,997 to 5,531 s each on 4 vCPUs (AMD EPYC, Intel Xeon).", "r²SCAN relaxation, 128 runs (158 atoms): 118 to 1,079 s each on 16 vCPUs (AMD EPYC, Intel Xeon).", "HSE06 single point, 4 runs (158 atoms): 459 to 984 s each on 16 vCPUs (AMD EPYC, Intel Xeon)."]}